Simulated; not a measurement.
{"fragment": "CH3N(CH2)CH2CH2N", "formula": "C4H9N2", "face": "CoSi₂(110)", "about": "Part of a network of reactions for the thermal atomic layer deposition of CoSi2 on itself. The slab was cut from the crystal at rev-vdW-DF2's lattice (a = 5.349 Å), and is 7.6 Å thick, with its lowest 60% of atoms held and Co and Si outermost. In rev-vdW-DF2 its surface energy is 16% above that of the lowest face that was tried, (111), at chemical potentials midway between those of the film's equilibria with its two neighbouring solids. In rev-vdW-DF2's tests of this slab with Cl, CO and an adatom, a finer k-mesh than the energies' moved an energy of adsorption by up to 0.03 eV (1.8%), a wider cell (where the site was the same) by 0.02 eV (1.3%), and more held layers by 0.03 eV (1.8%), where the percentages are of those energies' mean size.", "method": "Plane-wave PAW DFT. rev-vdW-DF2 made the structures and vibrations, from starts that learned potentials proposed, and r²SCAN+rVV10, optB88-vdW and RPBE are single points on those structures. optB88-vdW is close kin to rev-vdW-DF2, so their agreement shows little, and RPBE has no dispersion, so it binds large fragments too weakly. A star marks what is adsorbed. Each fragment is alone in its cell on a clean face, where a film that grows is crowded and rough. Energies are electronic, with no zero-point energy unless they say so. The slab is Co30Si60, with its lowest 54 atoms held, in a cell of 1.21 nm² by 25 Å, with a dipole correction. Its k-mesh is 2×2 shifted for structures and 3×3 shifted for energies, which are extrapolated from a Gaussian smearing of 0.2 eV. Each energy had a search for lower electronic states. rev-vdW-DF2's also tested for a magnet, and the other methods have spin only where it found one. Free molecules and solids were relaxed in rev-vdW-DF2 too, in cells and meshes of their own, and each method has one cutoff for them and the slab. Atoms count as bonded within 1.22 times the sum of their covalent radii plus 0.1 Å, and hollows of different stacking aren't told apart. Wavenumbers are with the slab held still, so by the reduced mass the stretch of a bond to one of its atoms is too low, by up to about half where that atom is much the lighter.", "search": "The learned potential PET-MAD relaxed 112 starts, which were made by docking it at random sites. It then tried 96 changes to the lowest. Another learned potential relaxed 144 more starts. DFT relaxed 5 of the proposed structures.", "known_errors": ["Against 9 binding energies of H, O and small molecules on Ru, Rh and Ir, derived from measurements, the mean absolute error was 0.33 eV (29% of the mean size) in rev-vdW-DF2, 0.49 (43%) in r²SCAN+rVV10, 0.33 (29%) in optB88-vdW and 0.29 (25%) in RPBE. In rev-vdW-DF2, all of them were too strong. RPBE's error is mostly that of NH₃ and two alkanes, which it binds too weakly or not at all. In rev-vdW-DF2, 7 differences between them of over 0.2 eV (0.61 on average) were 25% off, and 100% had the right sign. So rev-vdW-DF2 missed our pass mark (0.2 eV and 25%, with differences under 50% off and 85% right in sign). Trends between faces are barely tested. No measured case had a halogen, a precursor or a large ligand, or was on Mo or a compound.", "A random 75 early fragments were searched again, about three times as hard and from another seed. In rev-vdW-DF2 that found a state over 0.1 eV lower (3% of a mean formation energy) in 6 of them, by at most 0.8 eV. The larger ones among them had had about 50 to 65 starts on PET-MAD, where later ones have 112."], "first_starts_that_became_something_else_on_PET-MAD": {"CH3N(CH2)CH2CN* + 2 H*": 6, "cyclo[CH2CH2N(CH2)CH2NH]*": 5, "CH3N(CH)CH2CH2N* + H*": 2, "CH3N(CH2)CH2CHN* + H*": 2, "others": 1}, "formation_energy_eV": {"reaction": "4 CH4(g) + 2 NH3(g) → CH3N(CH2)CH2CH2N* + 6.5 H2(g)", "rev-vdW-DF2": 2.71, "r²SCAN+rVV10": 3.02, "optB88-vdW": 2.59, "RPBE": 5.05, "range": "2.46 eV, 74% of their mean size (0.43 eV without RPBE)", "signs": "agree"}, "in_rev-vdW-DF2": {"bonded": "C to 1 Si; N to 1 Co; N to 2 Si", "bonds_to_the_slab_Å": {"C1–Si(s)": [1.96], "N4–Co(s)": [2.12], "N15–Si(s)": [1.75, 1.76]}, "own_bonds_Å": {"C1–N4": 1.5, "N4–C5": 1.49, "N4–C9": 1.5, "C9–C12": 1.53, "C12–N15": 1.45}, "bader_charge_e": -1.98, "bader_charges_e": {"C1": -0.33, "N4": -0.92, "C5": 0.29, "C9": 0.28, "C12": 0.38, "N15": -1.82}, "work_function_eV": {"clean": 5.09, "with_it": 4.08}, "d_band_centre_of_the_bonded_atoms_when_clean_eV": -1.17, "largest_move_of_a_slab_atom_Å": 0.22, "poses_and_their_eV_above_it_on_the_structures_mesh": [["C to 1 Si; N to 1 Co; N to 2 Si", 0.0], ["C to 1 Si; N to 1 Si; N to 2 Si", 0.03], ["C to 1 Si; N to 1 Co; N to 2 Si", 0.08], ["C to 1 Co; N to 1 Co; N to 2 Si", 0.31]], "structure_Å": "C1 0.00 0.00 1.82; H2 -1.09 0.14 1.75; H3 0.20 -0.74 2.61; N4 0.64 1.32 2.12; C5 1.85 1.13 2.95; H6 2.52 0.40 2.49; H7 2.39 2.08 3.04; H8 1.56 0.77 3.96; C9 -0.25 2.25 2.90; H10 0.21 3.25 2.81; H11 -0.22 1.95 3.96; C12 -1.72 2.32 2.50; H13 -2.16 3.15 3.09; H14 -2.26 1.40 2.81; N15 -1.92 2.53 1.08; Si(s) 0.63 -0.51 0.04; Co(s) 1.20 1.86 0.15; Si(s) -3.24 2.13 -0.02; Si(s) -0.74 3.10 -0.09"}, "run_times": ["a search for a fragment's poses with the learned potential PET-MAD (105 atoms): 941 s on 16 vCPUs (AMD EPYC).", "relaxations with a learned potential, and not DFT (105 atoms): 34 s on one shared H100.", "rev-vdW-DF2 relaxation of a slab, 6 runs (90 to 105 atoms): 25 to 287 s each on 16 vCPUs (AMD EPYC, Intel Xeon).", "rev-vdW-DF2 single point on a slab, with a search for lower electronic states, 4 runs (90 to 105 atoms): 59 to 862 s each on 16 vCPUs (AMD EPYC, Intel Xeon).", "r²SCAN+rVV10 single point on a slab, with a search for lower electronic states, 2 runs (90 to 105 atoms): 132 to 144 s each on 16 vCPUs (AMD EPYC).", "optB88-vdW single point on a slab, with a search for lower electronic states, 2 runs (90 to 105 atoms): 88 to 154 s each on 16 vCPUs (Intel Xeon).", "RPBE single point on a slab, with a search for lower electronic states, 2 runs (90 to 105 atoms): 38 to 93 s each on 16 vCPUs (AMD EPYC, Intel Xeon).", "rev-vdW-DF2 force constants of an adsorbate by finite differences in the DFT code, 3 runs (105 atoms): 438 to 1,702 s each on 16 vCPUs (AMD EPYC, Intel Xeon)."]}